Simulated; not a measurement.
{"formula": "Hf3O3N2", "space_group": "Cmcm", "property": "point defect", "of": {"defect": "Er on Hf's site", "site": ["Hf", "4c", 0, 0.1918, 0.25]}, "method": {"name": "r²SCAN supercell at one k-point, searched from several starting structures in PBEsol, relaxed in VASP, given its energies by single points in our DFT code, corrected for its size, and set against HSE06's band edges, with the 4f electrons of Er held in the core, as many as Er³⁺ has", "program": "VASP 6.6.1 for the supercells' structures, with our DFT code for their energies, our DFT code for the band edges and the permittivity, and pydefect 0.10.1 for the correction", "known_error": "This sort of defect wasn't checked systematically, but donors' levels deeper than 0.1 eV were 0.4 eV from measured ones on average, and anion vacancies' 0.6 eV; any level at which the 4f shell of Er gains or loses an electron is missing, and so is any charge that needs one, and localised holes were up to 0.8 eV too deep; formation energies were 0.5 eV off for Schottky and Frenkel pairs, nearly all in halides, and a like calculation of neutral oxygen vacancies was 0.8 eV off. All those tests but the oxygen vacancies' had VASP's energies for the supercells, and not our DFT code's. The cells weren't relaxed again in our DFT code, which would usually change the energies only slightly."}, "notes": ["Charges from +1 to −1 were calculated, in a supercell of 80 atoms whose images lie 10.5 Å apart. There, at one mean-value k-point, away from Γ, VASP relaxed eleven defect structures with PBEsol, and then, with r²SCAN, the best at each charge that the defect held. A relaxation stops, often at its first step in the second functional, once it is predicted to gain under 4 meV more in the first or 8 meV in the second, and that gain is counted. One that runs out of steps may have up to 50 meV left. The size correction (after Kumagai and Oba) uses a static permittivity of 12 to 22 by axis. Of two sites it is on the one that is lowest at a charge of −1, by 0.24 eV in PBEsol. Its other charges were started only there, and on another site its levels may differ.", "The 4f electrons of Er are held in the core, so any band edge, level or trapping that they would bring is left out.", "The remaining notes are on the crystal's structure and ground state.", "The gap in r²SCAN is typically 20 to 30% too narrow, by our tests."], "caution": "Some of these results are doubtful; see the notes after them.", "values": {"host_band_gap_eV": 4.58, "stable_charges": [0, -1], "further_charges_may_be_stable": true, "transition_levels": [{"charges": "0/-1", "above_valence_band_eV": 0.46, "below_conduction_band_eV": 4.12, "kind": "hole localised at the defect"}], "formation_energy_with_fermi_level_at_valence_band_top_eV": {"0": 2.74, "-1": 3.2}, "formation_energy_with_fermi_level_in_mid_gap_eV": 0.91, "growth_for_these_energies": {"favours_the_defect": "most", "chemical_potentials_from_elements_at_0_K_eV": {"Er": -3.85, "Hf": -3.06}, "in_equilibrium_with": ["the phases into which the crystal would decompose, in its place", "N₂ gas at 1000 K and 1 bar", "solid HfO₂ from the Materials Project", "solid Hf₂ON₂ from the Materials Project", "solid Er₄Hf₃O₁₂ (structure by analogy)"]}, "unpaired_electrons_outside_4f_shells": {"0": 1, "-1": 0}}, "structure": {"cell": {"a": 4.031, "b": 10.51, "c": 10.535}, "sites": [["Hf", "4c", 0, 0.1918, 0.25], ["Hf", "8f", 0, 0.1438, 0.5571], ["O", "4c", 0, 0.7519, 0.25], ["O", "8f", 0, 0.0436, 0.116], ["N", "8f", 0, 0.3008, 0.0789]], "relaxed_in": "r²SCAN", "starting_structure": "a calculated one from the Materials Project"}, "ground_state": {"method": "r²SCAN", "program": "our DFT code", "energy_above_hull_meV_per_atom": 25, "magnetic_order": "none"}, "notes_on_the_results": {"notes": ["Aligned by the mean electrostatic potential, HSE06's valence-band top lies 0.48 eV below r²SCAN's, and its conduction-band bottom 0.32 eV above r²SCAN's, whose gap is 3.77 eV with the supercell's settings. These values leave out spin–orbit coupling, which hardly changes the ground state's gap. Unless it is said below, a deep level stays put while those edges move, so its depth changes by that edge's shift.", "The formation energies and levels are from single points in our DFT code with r²SCAN, at the same k-point, on the structures that VASP relaxed: the perfect cell's and the defect's at charges of +1 and −1, and also as the trapped hole distorts it. The elements' energies are our DFT code's too, as the chemical potentials are. The structures, the spins, the orbitals that decide which states count and the relaxation that follows a capture are VASP's. So are r²SCAN's own gap and band edges above. Our DFT code holds the 4f electrons of Er in the core too, with an f projector that was set by agreement with VASP.", "At the level (0/−1) the hole is localised on a single N (one with 1 Er and 3 Hf neighbours). Its energy is taken from the orbital that it empties, in the distorted cell with that orbital filled, since r²SCAN would spread it out, and moves with the valence-band top from r²SCAN to HSE06. In our tests holes that spread this far over their neighbours came out 0.2 to 0.3 eV too deep in a cell of the usual size. It isn't known whether the defect can turn positive, since no starting structure put a second hole into the first one's distortion.", "At a charge of −1, it has 4 O at 2.17 to 2.23 Å and 2 N at 2.27 Å, where Hf had 4 O at 2.11 Å and 2 N at 2.14 Å. At a charge of 0 the defect has the localised hole. 39% of its orbital is on one N, with 14% on one Er and 7% on another N nearby. The first N's 3 bonds to Hf, of 2.08 to 2.15 Å, lengthen by between 0.06 and 0.10 Å, and its bond to Er, of 2.27 Å, lengthens by 0.03 Å.", "These energies put the crystal 7 meV per atom above its competing phases of other formulas, which is within the functional's error, so it is taken as level with them, which narrows the chemical potentials' range or fixes them.", "The following capture's numbers are only for information, and aren't settled, since the carrier is loosely trapped, and in GaN such a one's emission came out 0.8 eV too low. At a charge of 0 the defect can capture an electron from the conduction-band bottom, which frees 4.12 eV. The atoms then move, by 1.9 amu^½ Å in mass-weighted distance, and give 0.61 eV to phonons, so the emission peaks at 3.50 eV. Of that relaxation, 0.23 eV is the correction for the cell's size, mostly for the ions' polarisation beyond it. The motion and its forces are only those within the cell. By the forces that set off that motion, the phonons' mean energy is 56 meV, and so the Huang–Rhys factor is 11. That makes the band 0.44 eV wide at half its height in the cold, and 0.49 eV at 300 K. The two states' parabolas cross 5.0 eV up, which is the classical barrier to capture without light. Any error in HSE06's gap passes into these energies.", "Whether the perfect crystal traps a hole as deeply isn't known.", "With the Fermi level at the valence-band top, the formation energy is 6.25 eV at a charge of +1. By these runs that charge is never stable, and in a larger cell the defect may not keep it.", "N₂ and O₂ are taken as no richer than at 1000 K and 1 bar, and all else is at 0 K. With the Fermi level less than 1.37 eV below the conduction-band bottom its energy is below zero, so it would form until it had pushed the Fermi level back.", "Only the nearest neighbours are listed, so longer bonds may be left out. HSE06 often makes so wide a gap too narrow, by a few tenths of an eV or, in the widest, by over 2 eV, so levels may lie further from one edge or both than is given, and one just inside the true gap may be missed. The edges' error also passes into the formation energies of charged states, and of those with a shallow or localised carrier.", "The remaining notes are on the crystal's structure and ground state.", "The crystal lies 25 meV per atom above another structure of this formula, one from our own calculations in space group Cmc2_1."]}, "run_times": {"this_property": ["Our DFT code, r²SCAN single point, 2 runs: 7 s (16 atoms, 48 k-points) and 19 s (80 atoms, 1 k-point) on 4 vCPUs (Intel Xeon).", "Our DFT code, r²SCAN single point, 3 runs (80 atoms, 1 k-point, charged cell): 25 to 34 s each on 16 vCPUs (Intel Xeon), summing to 91 s.", "Our DFT code, HSE06 single point with band energies (16 atoms, 24 k-points, bands at 3 k-points): 56 s on 16 vCPUs (Intel Xeon).", "Our DFT code, r²SCAN single point with band energies (16 atoms, 96 k-points, bands at 4 k-points): 12 s on 4 vCPUs (Intel Xeon 6975P-C).", "Our DFT code, r²SCAN DFPT Γ-point phonons, permittivity and Born charges with their ground state (16 atoms, 48 k-points, further k-points of its own for the field's response): 60 s on 16 vCPUs (AMD EPYC).", "pydefect, finite-size charge corrections, 17 runs: 1 to 4 s each on 4 vCPUs, summing to 36 s.", "Our DFT code, r²SCAN single point with band energies (16 atoms, 96 k-points, bands at 15 k-points): 15 s on 4 vCPUs (Intel Xeon).", "Its runs, timed or not, include those on the perfect crystal, and any on an element, but not those behind its hull of competing phases."]}}